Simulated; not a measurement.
{"formula": "ScHfIn2", "space_group": "Cmmm", "property": "Bader charges", "method": {"name": "r²SCAN, with Bader's analysis of the density", "program": "our DFT code", "known_error": "In our tests on over 100 crystals, our DFT code's and VASP's mean charges of an element differed by 0.01 e in the median, and by about 0.3 e at most, in perchlorates, where our DFT code's match a calculation with all the electrons."}, "notes": ["A Bader charge is not an oxidation state: in a salt it's usually smaller, and in an alloy it also counts how the atoms share the space.", "Our own script averages the atoms' charges, and gives any maximum of the density on a bond between two like atoms of a non-metal or metalloid to those atoms.", "Electrons between the atoms, as in an electride, count as an atom's unless the density has a maximum there.", "The values leave out spin–orbit coupling.", "The remaining notes are on the crystal's structure and ground state.", "r²SCAN can give a metal moments that are too large, or that the real one lacks, and can choose the wrong order."], "structure": {"cell": {"a": 6.336, "b": 8.808, "c": 3.116}, "sites": [["Sc", "2a", 0, 0, 0], ["Hf", "2b", 0.5, 0, 0], ["In", "4f", 0.25, 0.25, 0.5]], "relaxed_in": "r²SCAN", "starting_structure": "a calculated one from the Alexandria database"}, "values": {"mean_charges_e": {"Sc": 1.23, "Hf": 0.77, "In": -1.0}, "mean_basin_volumes_Å3": {"Sc": 13.4, "Hf": 19.5, "In": 27.0}}, "ground_state": {"method": "r²SCAN", "program": "our DFT code", "energy_above_hull_meV_per_atom": 21, "magnetic_order": "antiferromagnetic"}, "run_times": {"this_property": ["Our DFT code, r²SCAN single point with Bader charges (8 atoms, 1,224 k-points, spin-polarised): 52 s on 16 vCPUs (AMD EPYC)."]}}